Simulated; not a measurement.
{"material": "amorphous La₀.₆Be₀.₄O₁.₃ on GaN", "family": "amorphous insulators on GaN and silicon carbide", "design": {"channel": "GaN", "host": "La", "guest": "Be", "share": 0.4, "nitrogen": 0}, "what": "one periodic stack of amorphous La₀.₆Be₀.₄O₁.₃ and GaN(0001), with two interfaces", "formula": "Be20Ga120La30H18N120O74", "method": "Quenched from the melt with the learned potential PET-MAD, and partly relaxed in r²SCAN with the channel's inner planes held. The barriers use this stack's line-up, HSE06 edges for the channel, and dielectric-dependent PBE0 edges for the vibrating glass. The channel is two mirrored halves, whose backs are capped with hydrogen and face each other across a gap.", "check_against_measurements": {"summary": "Barriers for holes were compared with 18 photoemission values from three groups, mostly of simple oxides on GaN. A change of insulator within one group's values was 0.63 eV off, against 1.03 eV for predicting no change, but among the metal oxides alone it was hardly better than predicting no change. Barriers for electrons failed the same check (1.6 eV off, no better than no change), and oxynitrides, the interface's own dipole and the other properties are unchecked.", "properties": {"barrier for holes": {"bar": "missed, with an error in a change of 0.63 eV, where 0.5 was allowed and predicting no change gives 1.03", "least_change_taken_as_resolved": "0.65 eV"}}, "failed": {"barrier for electrons": "an error in a change of 1.63 eV, against a bar of 0.50 and 1.60 for predicting no change"}}, "known_limit": "Against 12 measured cases on GaN and SiC, ten of this method's conduction edges were within about 0.8 eV, as often high as low. MgO's was about 3 eV too low, and that of an oxide of Al and Ti 1.5 eV too high. So a change in the barrier for electrons between insulators was no better than predicting none.", "caveats": ["By our own rule, a cell is partly crystallised if its cations' strongest Bragg peak is over half a perfect crystal's. Glassy ones have 0.15 to 0.4 of it, and some lie between.", "The hybrid's gaps of these glasses can miss those of real films by about 2 eV either way. Silica's is 9.9 eV against a measured 8.9 (Afanas'ev and Stesmans, 2000), and MgO's barriers on GaN are 2.3 eV for holes and 0.1 for electrons, against a measured 1.2 and 2.8 (Supardan and colleagues, 2019)."], "against_photoemission": "This very pair wasn't compared. In the check's La₂O₃ on GaN, the barrier for holes is 0.97 eV below one group's measured value. This design may miss by another amount.", "quench_ps": 14.1, "partly_crystallised": false, "strongest_bragg_peak_of_the_cations": 0.247, "barriers_ev": {"electrons": 2.035, "holes": 0.557}, "r2scan_gap_at_one_k_point_ev": 2.414, "largest_force_left_ev_angstrom": 0.172, "structure_from_learned_potential": {"lattice_angstrom": [[9.567, 5.524, 0.0], [-9.567, 5.524, 0.0], [0.0, 0.0, 46.81]], "sites_fractional": [["Ga", 0.99, 0.4906, 0.5968], ["Ga", 0.1595, 0.8355, 0.5973], ["Ga", 0.996, 0.9987, 0.5979], ["Ga", 0.1691, 0.3324, 0.6015], ["Ga", 0.3315, 0.6668, 0.5977], ["Ga", 0.3286, 0.166, 0.5895], ["Ga", 0.4974, 0.4995, 0.6024], ["Ga", 0.66, 0.8366, 0.6002], ["Ga", 0.4987, 0.0033, 0.6009], ["Ga", 0.6665, 0.3322, 0.598], ["Ga", 0.8286, 0.6683, 0.6023], ["Ga", 0.8388, 0.1647, 0.5993], ["N", 0.1596, 0.6651, 0.5852], ["N", 0.3303, 0.9988, 0.5852], ["N", 0.162, 0.1659, 0.5842], ["N", 0.3339, 0.5002, 0.5862], ["N", 0.4941, 0.8363, 0.5854], ["N", 0.4973, 0.3337, 0.5855], ["N", 0.6618, 0.6672, 0.5874], ["N", 0.8291, 0.9963, 0.5849], ["N", 0.6693, 0.1648, 0.5861], ["N", 0.8296, 0.5027, 0.5855], ["N", 0.9935, 0.8315, 0.5852], ["N", 0.0025, 0.3313, 0.5855], ["Ga", 0.1659, 0.6661, 0.5436], ["Ga", 0.3336, 0.9975, 0.5426], ["Ga", 0.1635, 0.1669, 0.5424], ["Ga", 0.3338, 0.4997, 0.5445], ["Ga", 0.4999, 0.8338, 0.5439], ["Ga", 0.5023, 0.3365, 0.5429], ["Ga", 0.6663, 0.6671, 0.5451], ["Ga", 0.8319, 0.9991, 0.5437], ["Ga", 0.6674, 0.1658, 0.5442], ["Ga", 0.8334, 0.5017, 0.5438], ["Ga", 0.998, 0.8322, 0.5437], ["Ga", 0.0005, 0.3327, 0.5438], ["N", 0.0, 0.5, 0.5302], ["N", 0.1667, 0.8333, 0.5302], ["N", 0.0, 0.0, 0.5302], ["N", 0.1667, 0.3333, 0.5302], ["N", 0.3333, 0.6667, 0.5302], ["N", 0.3333, 0.1667, 0.5302], ["N", 0.5, 0.5, 0.5302], ["N", 0.6667, 0.8333, 0.5302], ["N", 0.5, 0.0, 0.5302], ["N", 0.6667, 0.3333, 0.5302], ["N", 0.8333, 0.6667, 0.5302], ["N", 0.8333, 0.1667, 0.5302], ["Ga", 0.0, 0.5, 0.4884], ["Ga", 0.1667, 0.8333, 0.4884], ["Ga", 0.0, 0.0, 0.4884], ["Ga", 0.1667, 0.3333, 0.4884], ["Ga", 0.3333, 0.6667, 0.4884], ["Ga", 0.3333, 0.1667, 0.4884], ["Ga", 0.5, 0.5, 0.4884], ["Ga", 0.6667, 0.8333, 0.4884], ["Ga", 0.5, 0.0, 0.4884], ["Ga", 0.6667, 0.3333, 0.4884], ["Ga", 0.8333, 0.6667, 0.4884], ["Ga", 0.8333, 0.1667, 0.4884], ["N", 0.1667, 0.6667, 0.4747], ["N", 0.3333, 1.0, 0.4747], ["N", 0.1667, 0.1667, 0.4747], ["N", 0.3333, 0.5, 0.4747], ["N", 0.5, 0.8333, 0.4747], ["N", 0.5, 0.3333, 0.4747], ["N", 0.6667, 0.6667, 0.4747], ["N", 0.8333, 1.0, 0.4747], ["N", 0.6667, 0.1667, 0.4747], ["N", 0.8333, 0.5, 0.4747], ["N", 0.0, 0.8333, 0.4747], ["N", 1.0, 0.3333, 0.4747], ["Ga", 0.1667, 0.6667, 0.4329], ["Ga", 0.3333, 1.0, 0.4329], ["Ga", 0.1667, 0.1667, 0.4329], ["Ga", 0.3333, 0.5, 0.4329], ["Ga", 0.5, 0.8333, 0.4329], ["Ga", 0.5, 0.3333, 0.4329], ["Ga", 0.6667, 0.6667, 0.4329], ["Ga", 0.8333, 1.0, 0.4329], ["Ga", 0.6667, 0.1667, 0.4329], ["Ga", 0.8333, 0.5, 0.4329], ["Ga", 0.0, 0.8333, 0.4329], ["Ga", 1.0, 0.3333, 0.4329], ["N", 0.0, 0.5, 0.4193], ["N", 0.1667, 0.8333, 0.4193], ["N", 0.0, 0.0, 0.4193], ["N", 0.1667, 0.3333, 0.4193], ["N", 0.3333, 0.6667, 0.4193], ["N", 0.3333, 0.1667, 0.4193], ["N", 0.5, 0.5, 0.4193], ["N", 0.6667, 0.8333, 0.4193], ["N", 0.5, 0.0, 0.4193], ["N", 0.6667, 0.3333, 0.4193], ["N", 0.8333, 0.6667, 0.4193], ["N", 0.8333, 0.1667, 0.4193], ["Ga", 0.0, 0.5, 0.3775], ["Ga", 0.1667, 0.8333, 0.3775], ["Ga", 0.0, 0.0, 0.3775], ["Ga", 0.1667, 0.3333, 0.3775], ["Ga", 0.3333, 0.6667, 0.3775], ["Ga", 0.3333, 0.1667, 0.3775], ["Ga", 0.5, 0.5, 0.3775], ["Ga", 0.6667, 0.8333, 0.3775], ["Ga", 0.5, 0.0, 0.3775], ["Ga", 0.6667, 0.3333, 0.3775], ["Ga", 0.8333, 0.6667, 0.3775], ["Ga", 0.8333, 0.1667, 0.3775], ["N", 0.1667, 0.6667, 0.3638], ["N", 0.3333, 1.0, 0.3638], ["N", 0.1667, 0.1667, 0.3638], ["N", 0.3333, 0.5, 0.3638], ["N", 0.5, 0.8333, 0.3638], ["N", 0.5, 0.3333, 0.3638], ["N", 0.6667, 0.6667, 0.3638], ["N", 0.8333, 1.0, 0.3638], ["N", 0.6667, 0.1667, 0.3638], ["N", 0.8333, 0.5, 0.3638], ["N", 0.0, 0.8333, 0.3638], ["N", 1.0, 0.3333, 0.3638], ["H", 0.3333, 1.0, 0.342], ["H", 0.1667, 0.1667, 0.342], ["H", 0.3333, 0.5, 0.342], ["H", 0.5, 0.8333, 0.342], ["H", 0.6667, 0.6667, 0.342], ["H", 0.6667, 0.1667, 0.342], ["H", 0.8333, 0.5, 0.342], ["H", 0.0, 0.8333, 0.342], ["H", 1.0, 0.3333, 0.342], ["Ga", 0.0057, 0.4987, 0.0004], ["Ga", 0.1724, 0.831, 0.9984], ["Ga", 0.0022, 0.9942, 0.0025], ["Ga", 0.1681, 0.327, 0.997], ["Ga", 0.3337, 0.6596, 0.9978], ["Ga", 0.3371, 0.163, 0.9984], ["Ga", 0.4997, 0.4978, 0.0025], ["Ga", 0.6625, 0.8297, 0.0006], ["Ga", 0.5025, 0.9984, 0.9991], ["Ga", 0.6695, 0.3333, 0.0091], ["Ga", 0.8304, 0.6663, 0.0015], ["Ga", 0.8361, 0.1628, 0.0021], ["N", 0.1709, 0.665, 0.0134], ["N", 0.3369, 0.9982, 0.013], ["N", 0.1704, 0.1638, 0.0131], ["N", 0.3298, 0.4929, 0.0134], ["N", 0.4969, 0.8297, 0.0134], ["N", 0.5002, 0.3293, 0.0148], ["N", 0.6654, 0.6669, 0.015], ["N", 0.8335, 0.9954, 0.0151], ["N", 0.6695, 0.1652, 0.0143], ["N", 0.8374, 0.5007, 0.0144], ["N", 0.0033, 0.8276, 0.0137], ["N", 0.0031, 0.3298, 0.0131], ["Ga", 0.1684, 0.6675, 0.0549], ["Ga", 0.3335, 0.9996, 0.0548], ["Ga", 0.1676, 0.1674, 0.055], ["Ga", 0.3316, 0.4993, 0.0551], ["Ga", 0.499, 0.8321, 0.055], ["Ga", 0.4975, 0.3324, 0.0568], ["Ga", 0.6667, 0.6675, 0.0562], ["Ga", 0.8331, 0.9987, 0.0562], ["Ga", 0.6666, 0.1638, 0.0567], ["Ga", 0.8364, 0.5024, 0.0567], ["Ga", 0.0015, 0.8328, 0.0555], ["Ga", 0.0016, 0.3332, 0.0552], ["N", 0.0, 0.5, 0.0692], ["N", 0.1667, 0.8333, 0.0692], ["N", 0.0, 0.0, 0.0692], ["N", 0.1667, 0.3333, 0.0692], ["N", 0.3333, 0.6667, 0.0692], ["N", 0.3333, 0.1667, 0.0692], ["N", 0.5, 0.5, 0.0692], ["N", 0.6667, 0.8333, 0.0692], ["N", 0.5, 0.0, 0.0692], ["N", 0.6667, 0.3333, 0.0692], ["N", 0.8333, 0.6667, 0.0692], ["N", 0.8333, 0.1667, 0.0692], ["Ga", 0.0, 0.5, 0.111], ["Ga", 0.1667, 0.8333, 0.111], ["Ga", 0.0, 0.0, 0.111], ["Ga", 0.1667, 0.3333, 0.111], ["Ga", 0.3333, 0.6667, 0.111], ["Ga", 0.3333, 0.1667, 0.111], ["Ga", 0.5, 0.5, 0.111], ["Ga", 0.6667, 0.8333, 0.111], ["Ga", 0.5, 0.0, 0.111], ["Ga", 0.6667, 0.3333, 0.111], ["Ga", 0.8333, 0.6667, 0.111], ["Ga", 0.8333, 0.1667, 0.111], ["N", 0.1667, 0.6667, 0.1246], ["N", 0.3333, 1.0, 0.1246], ["N", 0.1667, 0.1667, 0.1246], ["N", 0.3333, 0.5, 0.1246], ["N", 0.5, 0.8333, 0.1246], ["N", 0.5, 0.3333, 0.1246], ["N", 0.6667, 0.6667, 0.1246], ["N", 0.8333, 1.0, 0.1246], ["N", 0.6667, 0.1667, 0.1246], ["N", 0.8333, 0.5, 0.1246], ["N", 0.0, 0.8333, 0.1246], ["N", 1.0, 0.3333, 0.1246], ["Ga", 0.1667, 0.6667, 0.1664], ["Ga", 0.3333, 1.0, 0.1664], ["Ga", 0.1667, 0.1667, 0.1664], ["Ga", 0.3333, 0.5, 0.1664], ["Ga", 0.5, 0.8333, 0.1664], ["Ga", 0.5, 0.3333, 0.1664], ["Ga", 0.6667, 0.6667, 0.1664], ["Ga", 0.8333, 1.0, 0.1664], ["Ga", 0.6667, 0.1667, 0.1664], ["Ga", 0.8333, 0.5, 0.1664], ["Ga", 0.0, 0.8333, 0.1664], ["Ga", 1.0, 0.3333, 0.1664], ["N", 0.0, 0.5, 0.1801], ["N", 0.1667, 0.8333, 0.1801], ["N", 0.0, 0.0, 0.1801], ["N", 0.1667, 0.3333, 0.1801], ["N", 0.3333, 0.6667, 0.1801], ["N", 0.3333, 0.1667, 0.1801], ["N", 0.5, 0.5, 0.1801], ["N", 0.6667, 0.8333, 0.1801], ["N", 0.5, 0.0, 0.1801], ["N", 0.6667, 0.3333, 0.1801], ["N", 0.8333, 0.6667, 0.1801], ["N", 0.8333, 0.1667, 0.1801], ["Ga", 0.0, 0.5, 0.2219], ["Ga", 0.1667, 0.8333, 0.2219], ["Ga", 0.0, 0.0, 0.2219], ["Ga", 0.1667, 0.3333, 0.2219], ["Ga", 0.3333, 0.6667, 0.2219], ["Ga", 0.3333, 0.1667, 0.2219], ["Ga", 0.5, 0.5, 0.2219], ["Ga", 0.6667, 0.8333, 0.2219], ["Ga", 0.5, 0.0, 0.2219], ["Ga", 0.6667, 0.3333, 0.2219], ["Ga", 0.8333, 0.6667, 0.2219], ["Ga", 0.8333, 0.1667, 0.2219], ["N", 0.1667, 0.6667, 0.2356], ["N", 0.3333, 1.0, 0.2356], ["N", 0.1667, 0.1667, 0.2356], ["N", 0.3333, 0.5, 0.2356], ["N", 0.5, 0.8333, 0.2356], ["N", 0.5, 0.3333, 0.2356], ["N", 0.6667, 0.6667, 0.2356], ["N", 0.8333, 1.0, 0.2356], ["N", 0.6667, 0.1667, 0.2356], ["N", 0.8333, 0.5, 0.2356], ["N", 0.0, 0.8333, 0.2356], ["N", 1.0, 0.3333, 0.2356], ["H", 0.3333, 1.0, 0.2574], ["H", 0.1667, 0.1667, 0.2574], ["H", 0.3333, 0.5, 0.2574], ["H", 0.5, 0.8333, 0.2574], ["H", 0.6667, 0.6667, 0.2574], ["H", 0.6667, 0.1667, 0.2574], ["H", 0.8333, 0.5, 0.2574], ["H", 0.0, 0.8333, 0.2574], ["H", 1.0, 0.3333, 0.2574], ["Be", 0.6666, 0.0068, 0.9489], ["Be", 0.9541, 0.8361, 0.7859], ["O", 0.6365, 0.7246, 0.7204], ["O", 0.6638, 0.3316, 0.6362], ["O", 0.7096, 0.2046, 0.7789], ["O", 0.2758, 0.0526, 0.6854], ["O", 0.4298, 0.6818, 0.8959], ["La", 0.2199, 0.4731, 0.7824], ["O", 0.347, 0.6482, 0.9589], ["O", 0.6443, 0.2568, 0.6876], ["La", 0.526, 0.3548, 0.8321], ["La", 0.3718, 0.8267, 0.929], ["O", 0.0883, 0.4863, 0.823], ["O", 0.1626, 0.309, 0.9571], ["O", 0.175, 0.8055, 0.7092], ["O", 0.9864, 0.4559, 0.7682], ["O", 0.9156, 0.1482, 0.7783], ["O", 0.1797, 0.8262, 0.959], ["O", 0.4857, 0.0295, 0.6396], ["La", 0.8264, 0.4832, 0.6693], ["O", 0.2847, 0.6659, 0.6358], ["Be", 0.8262, 0.3993, 0.8818], ["O", 0.9352, 0.0817, 0.8932], ["O", 0.4262, 0.0365, 0.899], ["O", 0.1881, 0.2208, 0.7747], ["O", 0.1599, 0.6854, 0.901], ["La", 0.9002, 0.9681, 0.8444], ["O", 0.3823, 0.6609, 0.688], ["O", 0.7343, 0.0308, 0.8333], ["La", 0.9573, 0.3177, 0.9298], ["Be", 0.8387, 0.9859, 0.9616], ["O", 0.6351, 0.8566, 0.6385], ["O", 0.8268, 0.6786, 0.6416], ["O", 0.1356, 0.3683, 0.8951], ["O", 0.6581, 0.954, 0.7593], ["O", 0.004, 0.4949, 0.9617], ["Be", 0.2132, 0.9659, 0.7169], ["O", 0.4466, 0.0342, 0.8327], ["O", 0.5165, 0.4924, 0.9642], ["O", 0.9816, 0.4606, 0.7018], ["La", 0.5413, 0.277, 0.9232], ["O", 0.5716, 0.5857, 0.8019], ["O", 0.8441, 0.9721, 0.681], ["O", 0.1452, 0.8006, 0.637], ["O", 0.2756, 0.1748, 0.8355], ["La", 0.7618, 0.6368, 0.8788], ["O", 0.5027, 0.4861, 0.6416], ["La", 0.2647, 0.0554, 0.7893], ["Be", 0.2173, 0.279, 0.8364], ["O", 0.0102, 0.9863, 0.7973], ["O", 0.8186, 0.4102, 0.9163], ["O", 0.8751, 0.1581, 0.6382], ["La", 0.0167, 0.8687, 0.6726], ["O", 0.8552, 0.6636, 0.7014], ["La", 0.5879, 0.5206, 0.748], ["La", 0.9809, 0.6173, 0.8155], ["O", 0.6805, 0.0106, 0.9148], ["La", 0.4532, 0.2568, 0.6621], ["Be", 0.9124, 0.0506, 0.6519], ["Be", 0.0648, 0.7059, 0.8762], ["O", 0.0706, 0.7992, 0.7814], ["O", 0.3484, 0.1675, 0.9595], ["Be", 0.0355, 0.1241, 0.7835], ["O", 0.6269, 0.5321, 0.918], ["O", 0.8775, 0.2828, 0.8732], ["O", 0.802, 0.6462, 0.9628], ["Be", 0.9612, 0.3216, 0.7159], ["La", 0.6177, 0.6907, 0.6688], ["O", 0.0051, 0.0058, 0.6367], ["La", 0.1754, 0.4596, 0.6705], ["La", 0.338, 0.8511, 0.6718], ["O", 0.6841, 0.8699, 0.9613], ["O", 0.0747, 0.2856, 0.7081], ["La", 0.5209, 0.8963, 0.8056], ["O", 0.0637, 0.9716, 0.7223], ["O", 0.3431, 0.7186, 0.7788], ["La", 0.2614, 0.9895, 0.8652], ["Be", 0.7731, 0.1193, 0.7625], ["O", 0.8235, 0.2241, 0.7327], ["La", 0.8793, 0.2729, 0.8176], ["Be", 0.0105, 0.2428, 0.8759], ["La", 0.1574, 0.1156, 0.9318], ["O", 0.0138, 0.5129, 0.637], ["O", 0.5502, 0.5646, 0.8589], ["Be", 0.4784, 0.5818, 0.8298], ["O", 0.3164, 0.0539, 0.7426], ["O", 0.7115, 0.8327, 0.8797], ["Be", 0.6707, 0.3283, 0.7839], ["O", 0.8357, 0.7351, 0.8264], ["O", 0.4721, 0.7216, 0.8399], ["La", 0.6293, 0.0957, 0.8713], ["O", 0.5371, 0.0154, 0.9604], ["O", 0.3481, 0.2642, 0.9051], ["O", 0.1984, 0.3237, 0.6392], ["O", 0.6514, 0.3222, 0.8725], ["La", 0.3702, 0.4875, 0.9259], ["O", 0.3653, 0.4945, 0.7451], ["O", 0.0582, 0.2197, 0.8439], ["La", 0.6881, 0.0868, 0.6686], ["Be", 0.7771, 0.9664, 0.8993], ["La", 0.9916, 0.6443, 0.7372], ["Be", 0.1419, 0.6592, 0.632], ["La", 0.8377, 0.9278, 0.7321], ["O", 0.7395, 0.4144, 0.752], ["Be", 0.6578, 0.5751, 0.9493], ["O", 0.0221, 0.8236, 0.8878], ["O", 0.7488, 0.4075, 0.8127], ["La", 0.228, 0.5741, 0.8629], ["La", 0.5569, 0.1755, 0.7314], ["La", 0.9845, 0.6606, 0.9345], ["La", 0.4501, 0.7555, 0.7335], ["Be", 0.7298, 0.6852, 0.8013], ["O", 0.8077, 0.7401, 0.7713], ["O", 0.8272, 0.1256, 0.9624], ["O", 0.5227, 0.9658, 0.7044], ["O", 0.923, 0.5575, 0.868], ["Be", 0.5441, 0.7141, 0.8709], ["O", 0.4724, 0.3445, 0.7101], ["O", 0.3197, 0.4358, 0.8281], ["O", 0.1652, 0.7624, 0.8481], ["Be", 0.8394, 0.3463, 0.7556], ["O", 0.5042, 0.2755, 0.7834], ["O", 0.9721, 0.981, 0.963], ["La", 0.2371, 0.235, 0.7255]]}, "structure_after_r2scan": {"lattice_angstrom": [[9.567, 5.524, 0.0], [-9.567, 5.524, 0.0], [0.0, 0.0, 46.81]], "sites_fractional": [["Ga", 0.9927, 0.4946, 0.5973], ["Ga", 0.1608, 0.8381, 0.5977], ["Ga", 0.9974, 0.0013, 0.5977], ["Ga", 0.1717, 0.3353, 0.6017], ["Ga", 0.3325, 0.6702, 0.5979], ["Ga", 0.3306, 0.1687, 0.5906], ["Ga", 0.5005, 0.5058, 0.6025], ["Ga", 0.663, 0.8403, 0.6001], ["Ga", 0.5003, 0.0051, 0.6005], ["Ga", 0.6694, 0.3344, 0.5991], ["Ga", 0.8306, 0.6725, 0.6027], ["Ga", 0.8413, 0.168, 0.5988], ["N", 0.1612, 0.6686, 0.5849], ["N", 0.3314, 0.0011, 0.5851], ["N", 0.1645, 0.1689, 0.5843], ["N", 0.3358, 0.504, 0.5862], ["N", 0.4959, 0.8385, 0.5853], ["N", 0.5, 0.3367, 0.5863], ["N", 0.6647, 0.6712, 0.587], ["N", 0.8316, 0.9998, 0.5844], ["N", 0.6709, 0.1674, 0.5859], ["N", 0.8312, 0.5054, 0.5858], ["N", 0.9954, 0.8344, 0.5851], ["N", 0.0056, 0.3356, 0.5854], ["Ga", 0.1659, 0.6665, 0.5437], ["Ga", 0.3335, 0.9979, 0.543], ["Ga", 0.164, 0.1672, 0.5428], ["Ga", 0.3341, 0.5004, 0.5447], ["Ga", 0.5, 0.834, 0.5441], ["Ga", 0.5026, 0.3369, 0.5436], ["Ga", 0.6669, 0.6677, 0.5453], ["Ga", 0.8321, 0.9994, 0.5436], ["Ga", 0.6676, 0.1664, 0.5444], ["Ga", 0.8335, 0.5021, 0.5443], ["Ga", 0.9981, 0.8324, 0.5439], ["Ga", 0.0011, 0.3335, 0.544], ["N", 0.0, 0.5, 0.5302], ["N", 0.1667, 0.8333, 0.5302], ["N", 0.0, 0.0, 0.5302], ["N", 0.1667, 0.3333, 0.5302], ["N", 0.3333, 0.6667, 0.5302], ["N", 0.3333, 0.1667, 0.5302], ["N", 0.5, 0.5, 0.5302], ["N", 0.6667, 0.8333, 0.5302], ["N", 0.5, 0.0, 0.5302], ["N", 0.6667, 0.3333, 0.5302], ["N", 0.8333, 0.6667, 0.5302], ["N", 0.8333, 0.1667, 0.5302], ["Ga", 0.0, 0.5, 0.4884], ["Ga", 0.1667, 0.8333, 0.4884], ["Ga", 0.0, 0.0, 0.4884], ["Ga", 0.1667, 0.3333, 0.4884], ["Ga", 0.3333, 0.6667, 0.4884], ["Ga", 0.3333, 0.1667, 0.4884], ["Ga", 0.5, 0.5, 0.4884], ["Ga", 0.6667, 0.8333, 0.4884], ["Ga", 0.5, 0.0, 0.4884], ["Ga", 0.6667, 0.3333, 0.4884], ["Ga", 0.8333, 0.6667, 0.4884], ["Ga", 0.8333, 0.1667, 0.4884], ["N", 0.1667, 0.6667, 0.4747], ["N", 0.3333, 1.0, 0.4747], ["N", 0.1667, 0.1667, 0.4747], ["N", 0.3333, 0.5, 0.4747], ["N", 0.5, 0.8333, 0.4747], ["N", 0.5, 0.3333, 0.4747], ["N", 0.6667, 0.6667, 0.4747], ["N", 0.8333, 1.0, 0.4747], ["N", 0.6667, 0.1667, 0.4747], ["N", 0.8333, 0.5, 0.4747], ["N", 0.0, 0.8333, 0.4747], ["N", 1.0, 0.3333, 0.4747], ["Ga", 0.1667, 0.6667, 0.4329], ["Ga", 0.3333, 1.0, 0.4329], ["Ga", 0.1667, 0.1667, 0.4329], ["Ga", 0.3333, 0.5, 0.4329], ["Ga", 0.5, 0.8333, 0.4329], ["Ga", 0.5, 0.3333, 0.4329], ["Ga", 0.6667, 0.6667, 0.4329], ["Ga", 0.8333, 1.0, 0.4329], ["Ga", 0.6667, 0.1667, 0.4329], ["Ga", 0.8333, 0.5, 0.4329], ["Ga", 0.0, 0.8333, 0.4329], ["Ga", 1.0, 0.3333, 0.4329], ["N", 0.0, 0.5, 0.4193], ["N", 0.1667, 0.8333, 0.4193], ["N", 0.0, 0.0, 0.4193], ["N", 0.1667, 0.3333, 0.4193], ["N", 0.3333, 0.6667, 0.4193], ["N", 0.3333, 0.1667, 0.4193], ["N", 0.5, 0.5, 0.4193], ["N", 0.6667, 0.8333, 0.4193], ["N", 0.5, 0.0, 0.4193], ["N", 0.6667, 0.3333, 0.4193], ["N", 0.8333, 0.6667, 0.4193], ["N", 0.8333, 0.1667, 0.4193], ["Ga", 0.0, 0.5, 0.3775], ["Ga", 0.1667, 0.8333, 0.3775], ["Ga", 0.0, 0.0, 0.3775], ["Ga", 0.1667, 0.3333, 0.3775], ["Ga", 0.3333, 0.6667, 0.3775], ["Ga", 0.3333, 0.1667, 0.3775], ["Ga", 0.5, 0.5, 0.3775], ["Ga", 0.6667, 0.8333, 0.3775], ["Ga", 0.5, 0.0, 0.3775], ["Ga", 0.6667, 0.3333, 0.3775], ["Ga", 0.8333, 0.6667, 0.3775], ["Ga", 0.8333, 0.1667, 0.3775], ["N", 0.1667, 0.6667, 0.3638], ["N", 0.3333, 1.0, 0.3638], ["N", 0.1667, 0.1667, 0.3638], ["N", 0.3333, 0.5, 0.3638], ["N", 0.5, 0.8333, 0.3638], ["N", 0.5, 0.3333, 0.3638], ["N", 0.6667, 0.6667, 0.3638], ["N", 0.8333, 1.0, 0.3638], ["N", 0.6667, 0.1667, 0.3638], ["N", 0.8333, 0.5, 0.3638], ["N", 0.0, 0.8333, 0.3638], ["N", 1.0, 0.3333, 0.3638], ["H", 0.3333, 1.0, 0.342], ["H", 0.1667, 0.1667, 0.342], ["H", 0.3333, 0.5, 0.342], ["H", 0.5, 0.8333, 0.342], ["H", 0.6667, 0.6667, 0.342], ["H", 0.6667, 0.1667, 0.342], ["H", 0.8333, 0.5, 0.342], ["H", 0.0, 0.8333, 0.342], ["H", 1.0, 0.3333, 0.342], ["Ga", 0.0058, 0.4982, 0.0003], ["Ga", 0.1707, 0.8333, 0.9979], ["Ga", 0.0007, 0.9957, 0.0025], ["Ga", 0.1678, 0.3275, 0.9958], ["Ga", 0.3328, 0.6611, 0.9974], ["Ga", 0.3386, 0.1643, 0.9991], ["Ga", 0.4987, 0.4976, 0.0015], ["Ga", 0.6609, 0.8316, 0.0], ["Ga", 0.5026, 0.001, 0.9995], ["Ga", 0.6696, 0.3344, 0.0087], ["Ga", 0.8296, 0.6676, 0.0006], ["Ga", 0.8371, 0.1657, 0.0033], ["N", 0.17, 0.6669, 0.0131], ["N", 0.3362, 0.9983, 0.0136], ["N", 0.1704, 0.1648, 0.0129], ["N", 0.3297, 0.4941, 0.013], ["N", 0.4963, 0.8311, 0.0134], ["N", 0.501, 0.3315, 0.015], ["N", 0.6643, 0.6679, 0.0144], ["N", 0.8322, 0.9957, 0.0155], ["N", 0.6697, 0.167, 0.0149], ["N", 0.8375, 0.5023, 0.014], ["N", 0.0015, 0.8287, 0.0137], ["N", 0.0052, 0.3314, 0.0137], ["Ga", 0.1686, 0.668, 0.0546], ["Ga", 0.3332, 0.9993, 0.0549], ["Ga", 0.1675, 0.1678, 0.0547], ["Ga", 0.3314, 0.4993, 0.0545], ["Ga", 0.4988, 0.8322, 0.0548], ["Ga", 0.4977, 0.3328, 0.0566], ["Ga", 0.6664, 0.6676, 0.0556], ["Ga", 0.8328, 0.9984, 0.0563], ["Ga", 0.6664, 0.1643, 0.0568], ["Ga", 0.8364, 0.5027, 0.0563], ["Ga", 0.0012, 0.8327, 0.0553], ["Ga", 0.0023, 0.3337, 0.0552], ["N", 0.0, 0.5, 0.0692], ["N", 0.1667, 0.8333, 0.0692], ["N", 0.0, 0.0, 0.0692], ["N", 0.1667, 0.3333, 0.0692], ["N", 0.3333, 0.6667, 0.0692], ["N", 0.3333, 0.1667, 0.0692], ["N", 0.5, 0.5, 0.0692], ["N", 0.6667, 0.8333, 0.0692], ["N", 0.5, 0.0, 0.0692], ["N", 0.6667, 0.3333, 0.0692], ["N", 0.8333, 0.6667, 0.0692], ["N", 0.8333, 0.1667, 0.0692], ["Ga", 0.0, 0.5, 0.111], ["Ga", 0.1667, 0.8333, 0.111], ["Ga", 0.0, 0.0, 0.111], ["Ga", 0.1667, 0.3333, 0.111], ["Ga", 0.3333, 0.6667, 0.111], ["Ga", 0.3333, 0.1667, 0.111], ["Ga", 0.5, 0.5, 0.111], ["Ga", 0.6667, 0.8333, 0.111], ["Ga", 0.5, 0.0, 0.111], ["Ga", 0.6667, 0.3333, 0.111], ["Ga", 0.8333, 0.6667, 0.111], ["Ga", 0.8333, 0.1667, 0.111], ["N", 0.1667, 0.6667, 0.1246], ["N", 0.3333, 1.0, 0.1246], ["N", 0.1667, 0.1667, 0.1246], ["N", 0.3333, 0.5, 0.1246], ["N", 0.5, 0.8333, 0.1246], ["N", 0.5, 0.3333, 0.1246], ["N", 0.6667, 0.6667, 0.1246], ["N", 0.8333, 1.0, 0.1246], ["N", 0.6667, 0.1667, 0.1246], ["N", 0.8333, 0.5, 0.1246], ["N", 0.0, 0.8333, 0.1246], ["N", 1.0, 0.3333, 0.1246], ["Ga", 0.1667, 0.6667, 0.1664], ["Ga", 0.3333, 1.0, 0.1664], ["Ga", 0.1667, 0.1667, 0.1664], ["Ga", 0.3333, 0.5, 0.1664], ["Ga", 0.5, 0.8333, 0.1664], ["Ga", 0.5, 0.3333, 0.1664], ["Ga", 0.6667, 0.6667, 0.1664], ["Ga", 0.8333, 1.0, 0.1664], ["Ga", 0.6667, 0.1667, 0.1664], ["Ga", 0.8333, 0.5, 0.1664], ["Ga", 0.0, 0.8333, 0.1664], ["Ga", 1.0, 0.3333, 0.1664], ["N", 0.0, 0.5, 0.1801], ["N", 0.1667, 0.8333, 0.1801], ["N", 0.0, 0.0, 0.1801], ["N", 0.1667, 0.3333, 0.1801], ["N", 0.3333, 0.6667, 0.1801], ["N", 0.3333, 0.1667, 0.1801], ["N", 0.5, 0.5, 0.1801], ["N", 0.6667, 0.8333, 0.1801], ["N", 0.5, 0.0, 0.1801], ["N", 0.6667, 0.3333, 0.1801], ["N", 0.8333, 0.6667, 0.1801], ["N", 0.8333, 0.1667, 0.1801], ["Ga", 0.0, 0.5, 0.2219], ["Ga", 0.1667, 0.8333, 0.2219], ["Ga", 0.0, 0.0, 0.2219], ["Ga", 0.1667, 0.3333, 0.2219], ["Ga", 0.3333, 0.6667, 0.2219], ["Ga", 0.3333, 0.1667, 0.2219], ["Ga", 0.5, 0.5, 0.2219], ["Ga", 0.6667, 0.8333, 0.2219], ["Ga", 0.5, 0.0, 0.2219], ["Ga", 0.6667, 0.3333, 0.2219], ["Ga", 0.8333, 0.6667, 0.2219], ["Ga", 0.8333, 0.1667, 0.2219], ["N", 0.1667, 0.6667, 0.2356], ["N", 0.3333, 1.0, 0.2356], ["N", 0.1667, 0.1667, 0.2356], ["N", 0.3333, 0.5, 0.2356], ["N", 0.5, 0.8333, 0.2356], ["N", 0.5, 0.3333, 0.2356], ["N", 0.6667, 0.6667, 0.2356], ["N", 0.8333, 1.0, 0.2356], ["N", 0.6667, 0.1667, 0.2356], ["N", 0.8333, 0.5, 0.2356], ["N", 0.0, 0.8333, 0.2356], ["N", 1.0, 0.3333, 0.2356], ["H", 0.3333, 1.0, 0.2574], ["H", 0.1667, 0.1667, 0.2574], ["H", 0.3333, 0.5, 0.2574], ["H", 0.5, 0.8333, 0.2574], ["H", 0.6667, 0.6667, 0.2574], ["H", 0.6667, 0.1667, 0.2574], ["H", 0.8333, 0.5, 0.2574], ["H", 0.0, 0.8333, 0.2574], ["H", 1.0, 0.3333, 0.2574], ["Be", 0.6725, 0.0242, 0.9497], ["Be", 0.9802, 0.8747, 0.7821], ["O", 0.6572, 0.7604, 0.7213], ["O", 0.6755, 0.3311, 0.6373], ["O", 0.7302, 0.2439, 0.7781], ["O", 0.2811, 0.0795, 0.686], ["O", 0.4328, 0.6985, 0.897], ["La", 0.2362, 0.5087, 0.7829], ["O", 0.3445, 0.654, 0.9586], ["O", 0.655, 0.2834, 0.6895], ["La", 0.5486, 0.3999, 0.8316], ["La", 0.3802, 0.841, 0.9291], ["O", 0.0975, 0.5354, 0.8227], ["O", 0.1626, 0.31, 0.9564], ["O", 0.1906, 0.8354, 0.7102], ["O", 0.007, 0.4736, 0.7653], ["O", 0.9189, 0.1595, 0.7784], ["O", 0.1722, 0.8396, 0.9587], ["O", 0.4865, 0.0355, 0.6387], ["La", 0.8367, 0.5031, 0.6704], ["O", 0.2884, 0.676, 0.6358], ["Be", 0.8295, 0.4269, 0.8828], ["O", 0.9377, 0.1173, 0.8898], ["O", 0.442, 0.0583, 0.8993], ["O", 0.1999, 0.2561, 0.7757], ["O", 0.1739, 0.717, 0.9021], ["La", 0.9034, 0.0044, 0.8418], ["O", 0.3937, 0.6792, 0.6876], ["O", 0.7415, 0.0684, 0.8318], ["La", 0.9553, 0.3059, 0.9283], ["Be", 0.8369, 0.9912, 0.962], ["O", 0.647, 0.8685, 0.6379], ["O", 0.8309, 0.6877, 0.6417], ["O", 0.1442, 0.4, 0.8936], ["O", 0.6546, 0.9897, 0.7592], ["O", 0.0031, 0.4869, 0.9618], ["Be", 0.2242, 0.995, 0.7179], ["O", 0.4557, 0.0703, 0.8317], ["O", 0.514, 0.4878, 0.9633], ["O", 0.0007, 0.4835, 0.7008], ["La", 0.5435, 0.2883, 0.9241], ["O", 0.5839, 0.6237, 0.8028], ["O", 0.8523, 0.9898, 0.6808], ["O", 0.146, 0.8067, 0.6375], ["O", 0.2973, 0.2207, 0.8348], ["La", 0.7703, 0.6845, 0.8822], ["O", 0.5138, 0.5033, 0.6416], ["La", 0.2856, 0.0935, 0.7903], ["Be", 0.2331, 0.3187, 0.8357], ["O", 0.0322, 0.016, 0.7975], ["O", 0.8118, 0.4006, 0.9173], ["O", 0.8805, 0.1688, 0.6371], ["La", 0.0263, 0.8907, 0.6742], ["O", 0.8701, 0.6848, 0.7017], ["La", 0.6108, 0.5555, 0.7484], ["La", 0.9909, 0.6685, 0.8187], ["O", 0.6998, 0.048, 0.9163], ["La", 0.4605, 0.2812, 0.6635], ["Be", 0.9111, 0.0582, 0.651], ["Be", 0.0814, 0.7557, 0.8805], ["O", 0.091, 0.83, 0.7805], ["O", 0.3592, 0.1674, 0.9607], ["Be", 0.0488, 0.1516, 0.7838], ["O", 0.6257, 0.5399, 0.9172], ["O", 0.8927, 0.324, 0.8701], ["O", 0.8012, 0.6484, 0.9619], ["Be", 0.9784, 0.3466, 0.7163], ["La", 0.629, 0.7097, 0.67], ["O", 0.0045, 0.012, 0.6362], ["La", 0.1882, 0.4734, 0.6705], ["La", 0.344, 0.8646, 0.6722], ["O", 0.6826, 0.8774, 0.961], ["O", 0.0875, 0.3037, 0.7086], ["La", 0.5264, 0.927, 0.8055], ["O", 0.0714, 0.995, 0.724], ["O", 0.3563, 0.7507, 0.7778], ["La", 0.2836, 0.0441, 0.8664], ["Be", 0.783, 0.1464, 0.7634], ["O", 0.8375, 0.2448, 0.7321], ["La", 0.8988, 0.3161, 0.816], ["Be", 0.0225, 0.2819, 0.8729], ["La", 0.1616, 0.073, 0.9333], ["O", 0.0182, 0.5197, 0.6371], ["O", 0.5606, 0.6001, 0.8599], ["Be", 0.4885, 0.6182, 0.8308], ["O", 0.3313, 0.0881, 0.7429], ["O", 0.7127, 0.8695, 0.8794], ["Be", 0.6918, 0.3695, 0.7826], ["O", 0.8347, 0.7648, 0.8309], ["O", 0.478, 0.7558, 0.841], ["La", 0.6453, 0.1298, 0.8707], ["O", 0.5411, 0.0273, 0.9613], ["O", 0.3347, 0.2491, 0.9049], ["O", 0.2092, 0.3329, 0.6391], ["O", 0.66, 0.3511, 0.8714], ["La", 0.3575, 0.4846, 0.9247], ["O", 0.385, 0.5266, 0.7462], ["O", 0.0719, 0.2581, 0.8414], ["La", 0.6935, 0.1186, 0.6664], ["Be", 0.786, 0.0015, 0.8983], ["La", 0.0099, 0.6694, 0.7381], ["Be", 0.1449, 0.6667, 0.633], ["La", 0.8545, 0.9763, 0.7308], ["O", 0.7626, 0.4478, 0.7505], ["Be", 0.6549, 0.5783, 0.9487], ["O", 0.0513, 0.8745, 0.8954], ["O", 0.77, 0.4519, 0.8111], ["La", 0.2343, 0.6102, 0.8632], ["La", 0.5728, 0.1923, 0.7325], ["La", 0.9812, 0.6446, 0.9341], ["La", 0.4642, 0.7811, 0.7333], ["Be", 0.7428, 0.7209, 0.8032], ["O", 0.8261, 0.7709, 0.7739], ["O", 0.8294, 0.1316, 0.9642], ["O", 0.5345, 0.9899, 0.7024], ["O", 0.9287, 0.6001, 0.8755], ["Be", 0.5464, 0.7416, 0.8716], ["O", 0.488, 0.3888, 0.7076], ["O", 0.3307, 0.4766, 0.8288], ["O", 0.1659, 0.8081, 0.851], ["Be", 0.8547, 0.3712, 0.7545], ["O", 0.5265, 0.3178, 0.7817], ["O", 0.9687, 0.9843, 0.9634], ["La", 0.2603, 0.2714, 0.7271]]}, "definitions": "The barrier for holes is the channel's valence edge less the insulator's, and that for electrons is the insulator's conduction edge less the channel's. By our own rule, the glass's valence edge passes over one filled level for every 20 anions, which in oxides usually puts it 0.2 to 0.7 eV under the highest, and with nitrogen can put it further. Its conduction edge passes over up to as many empty levels that are spread over fewer than ten atoms.", "run_times": ["r²SCAN and HSE06 on the channel's crystal (4 atoms): 11 s on 16 vCPUs (Intel Xeon).", "melt, quench and vibrations of the glass with PET-MAD, 6 runs (108 atoms): 2,262 to 2,686 s each on 4 vCPUs (AMD EPYC).", "r²SCAN relaxation of the glass in the DFT code, 6 runs (108 atoms): 210 to 685 s each on 16 vCPUs (AMD EPYC, Intel Xeon).", "levels of the glass in the DFT code, once with HSE06 and twice with dielectric-dependent PBE0, 6 runs (108 atoms): 259 to 440 s each on 16 vCPUs (AMD EPYC, Intel Xeon).", "melt and quench of the insulator on the channel with PET-MAD, 10 runs (292 atoms): 584 to 3,236 s each on 16 vCPUs (AMD EPYC, Intel Xeon).", "r²SCAN relaxation of the stack in the DFT code, 10 runs (382 atoms): 507 to 2,260 s each on 16 vCPUs (Intel Xeon)."]}